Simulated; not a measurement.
{"formula": "Gd2MgRhO6", "space_group": "P2_1/c", "property": "band gap", "method": {"name": "HSE06, without phonons or spin–orbit coupling", "program": "dft", "known_error": "In our one test on a magnet of a 4d or 5d metal HSE06's gap was about 2 eV wider than the measured one, and in 44 magnetic insulators of 3d metals it missed by 0.7 eV on average."}, "notes": ["The least direct gap is taken within one spin.", "HSE06's band edges were sought on its k-mesh, at points where the ground state's bands lie at or near their edges, and where its own levels pointed to a narrower gap. So a place that symmetry doesn't fix is usually taken from those bands, and is only rough.", "HSE06 with spin–orbit coupling isn't set up here for magnets.", "Coordinates of k are in the reciprocal axes of the conventional cell.", "The remaining notes are on the crystal's structure and ground state.", "Without a U, r²SCAN can turn an insulating oxide or halide with moments into a metal.", "r²SCAN can give a metal moments that are too large, or that the real one lacks, and can choose the wrong order."], "caution": "Some of these results are doubtful; see the notes after them.", "structure": {"cell": {"a": 5.353, "b": 5.666, "c": 9.352, "beta": 125.17}, "sites": [["Gd", "4e", 0.2684, 0.0687, 0.7478], ["Mg", "2a", 0, 0, 0], ["Rh", "2d", 0.5, 0, 0.5], ["O", "4e", 0.1462, 0.0344, 0.2535], ["O", "4e", 0.2495, 0.6973, 0.0562], ["O", "4e", 0.3699, 0.2038, 0.0557]], "relaxed_in": "r²SCAN", "starting_structure": "a guess, made by putting other elements into another crystal's structure, and relaxing or resizing it with learned potentials"}, "values": {"band_gap_eV": 1.41, "gap_type": "indirect", "valence_top_at": "near k = (0.5, 0.46, −1)", "conduction_bottom_at": "zone-boundary point k = (0.5, 0, −1)", "least_direct_gap_eV": 1.49, "least_direct_gap_at": "near k = (0.5, 0.46, −1)", "band_gap_with_spin_orbit_eV": null}, "ground_state": {"method": "r²SCAN", "program": "dft", "energy_above_hull_meV_per_atom": 2, "band_gap_eV": 0.0, "magnetic_order": "ferrimagnetic", "kind_of_order_is_decided_in_this_method": false}, "notes_on_the_results": {"notes": ["Both edges belong to the majority spin.", "HSE06 can hold up moments and open a false gap in a compound of a 4d or 5d metal that is really a metal, as many ruthenates and molybdates are.", "The structure was relaxed as a metal's, since r²SCAN leaves it no gap.", "The remaining notes are on the crystal's structure and ground state.", "The magnetic order is undecided, since the lowest states are too close to rank with confidence.", "The gap depends on the order: in r²SCAN and on the same k-points, another state, with opposed spins and no net moment, has a gap of 0.24 eV.", "The ground state leaves out spin–orbit coupling, which is strong on Rh, and can change or remove the moments, and with them the order and any gap."]}, "run_times": {"this_property": ["HSE06 single point with band energies (20 atoms, 64 k-points, bands at 3 k-points, spin-polarised): 3.5 min on 16 vCPUs (Intel Xeon)."]}}